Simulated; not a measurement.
{"material": "Pt₃Sn(111) on VN(001) (rock salt structure)", "family": "metal films on conducting carbides and nitrides", "design": {"metal": "Pt3Sn(111)", "substrate": "VN(001)"}, "interface": "Pt₃Sn(111) on VN(001) (rock salt structure)", "metal_structure": "L1₂", "model": "A clean film on a clean face, at 0 K. It is strained to a common cell with at least six of its atoms to a layer, and never to a smaller one or a multiple of that, even where the two lattices match, so it usually meets the face at many different sites. The work of adhesion is the work to part them, or twice the metal's surface energy if that is less. The contact angle follows from it by the Young–Dupré equation.", "method": "r²SCAN+rVV10 with PAW at 450 eV, in the DFT code. The learned potential PET-MAD searched for the face's reconstruction and the film's placing, and DFT relaxed the lowest that it found, with the ceramic's lower half held and the film's outer layers rigid. There is no dipole correction. Each material's crystal and surface energy, and an insulator's band edges, were calculated once beforehand, and aren't among this design's timed runs.", "check_against_measurements": {"summary": "The work of adhesion was compared with published wetting, mostly read at second hand (Samsonov 1980, Xiao 1996, Nicholas 1998, Frage 2002, and others). Nearly all is of liquid drops, whose works were divided by 0.78, the median ratio of the liquids' measured tensions to the calculated surface energies. Only six pairs on these crystals were scored, too few for a verdict. Changes between Ag, Cu, Co and Ni on TiN were 0.89 J/m² off, against 1.68 for predicting none. The one change of substrate was 2.7 J/m² off, against a single doubtful angle for Co on ZrN, so the least change is supported only for a change of metal. On TiN and TiC, Ag, Cu, Co and Sn came out 0.5 to 1.2 J/m² too high. Pairs that reacted in the laboratory or were disputed were left out, though some are allowed here, such as Co on TiC. The angle was not scored, and the height is unchecked. Those six are all on the rock salt structure. Two that were found later, Cu on Mo₂C and Ag on Ti₂SnC, were missed by 0.1 and 0.2 J/m². The second was calculated to wet fully, so its value is just twice silver's surface energy. The other structures are unchecked, as are films of Sb, Bi and compounds.", "properties": {"work of adhesion": {"bar": "missed, with an error in a change of 1.30 J/m² where at most 0.45 was allowed, on 4 independent changes where 8 were needed", "least_change_taken_as_resolved": "1.5 J/m²"}}}, "warnings": ["The film is perfectly ordered, and none of its elements is let gather at a face. Its contact angle is only formal."], "work_of_adhesion_J_per_m2": 1.83, "work_to_part_J_per_m2": 1.83, "work_to_part_before_sides_relax_J_per_m2": 2.27, "work_to_part_by_PET_MAD_J_per_m2": 1.17, "given_back_as_sides_relax_J_per_m2": {"film": 0.09, "ceramic": 0.35}, "contact_angle_degrees": 86, "metal_surface_energy_J_per_m2": 1.71, "ceramic_surface_energy_mean_of_both_faces_J_per_m2": 1.33, "first_layer_above_highest_ceramic_atom_angstrom": 2.27, "first_layer_to_nearest_ceramic_atom": {"Pt–V": {"least_angstrom": 2.66, "mean_angstrom": 2.82, "film_atoms": 9, "film_atoms_near_the_least": 9, "near_means_within_angstrom": 0.35}, "Pt–N": {"least_angstrom": 2.26, "mean_angstrom": 2.93, "film_atoms": 9, "film_atoms_near_the_least": 2, "near_means_within_angstrom": 0.35}, "Sn–V": {"least_angstrom": 3.1, "mean_angstrom": 3.18, "film_atoms": 3, "film_atoms_near_the_least": 3, "near_means_within_angstrom": 0.35}, "Sn–N": {"least_angstrom": 2.49, "mean_angstrom": 2.67, "film_atoms": 3, "film_atoms_near_the_least": 2, "near_means_within_angstrom": 0.35}}, "in_the_top_angstrom_of_a_cell_of_the_bare_face": "1 N and 1 V", "area_angstrom2": 83.8, "film_principal_strains": [0.0207, -0.0178], "angle_as_laid_between_film_shortest_in_plane_bond_and_face_shortest_repeat_degrees": 0.0, "k_mesh": [5, 2, 1], "crystals": ["Pt₃Sn is indexed in Pm-3m, with a = 4.010 Å, as DFT relaxed it. It started from the Crystallography Open Database's entry 1523555, which PET-MAD relaxed first."], "structure_relaxed_by_PET_MAD": {"cell_angstrom": [[-5.788, 0.0, 0.0], [-2.894, -14.47, 0.0], [0.0, 0.0, 26.945]], "elements": ["V", "V", "V", "V", "V", "V", "V", "V", "V", "V", "N", "N", "N", "N", "N", "N", "N", "N", "N", "N", "V", "V", "V", "V", "V", "V", "V", "V", "V", "V", "N", "N", "N", "N", "N", "N", "N", "N", "N", "N", "V", "V", "V", "V", "V", "V", "V", "V", "V", "V", "N", "N", "N", "N", "N", "N", "N", "N", "N", "N", "V", "V", "V", "V", "V", "V", "V", "V", "V", "V", "N", "N", "N", "N", "N", "N", "N", "N", "N", "N", "Pt", "Pt", "Pt", "Pt", "Pt", "Pt", "Pt", "Pt", "Pt", "Sn", "Sn", "Sn", "Pt", "Pt", "Pt", "Pt", "Pt", "Pt", "Pt", "Pt", "Pt", "Sn", "Sn", "Sn", "Pt", "Pt", "Pt", "Pt", "Pt", "Pt", "Pt", "Pt", "Pt", "Sn", "Sn", "Sn", "Pt", "Pt", "Pt", "Pt", "Pt", "Pt", "Pt", "Pt", "Pt", "Sn", "Sn", "Sn"], "positions_angstrom": [[-4.327, -10.131, 5.735], [-4.327, -7.237, 5.735], [-4.327, -4.343, 5.735], [-4.327, -1.449, 5.735], [-7.221, -10.131, 5.735], [-7.221, -7.237, 5.735], [-1.433, -4.343, 5.735], [-1.433, -1.449, 5.735], [-4.327, -13.025, 5.735], [-7.221, -13.025, 5.735], [-5.777, -8.683, 5.5], [-5.777, -5.789, 5.5], [-5.777, -2.895, 5.5], [-5.777, -0.001, 5.5], [-2.883, -8.683, 5.5], [-2.883, -5.789, 5.5], [-2.883, -2.895, 5.5], [-2.883, -0.001, 5.5], [-5.777, -11.577, 5.5], [-2.883, -11.577, 5.5], [-5.788, -11.576, 7.63], [-5.788, -8.682, 7.63], [-5.788, -5.788, 7.63], [-5.788, -2.894, 7.63], [-2.894, -11.576, 7.63], [-2.894, -8.682, 7.63], [-2.894, -5.788, 7.63], [-2.894, -2.894, 7.63], [-2.894, 0.0, 7.63], [0.0, 0.0, 7.63], [-4.341, -10.129, 7.63], [-4.341, -7.235, 7.63], [-4.341, -4.341, 7.63], [-4.341, -1.447, 7.63], [-7.235, -10.129, 7.63], [-1.447, -7.235, 7.63], [-1.447, -4.341, 7.63], [-1.447, -1.447, 7.63], [-4.341, -13.023, 7.63], [-7.235, -13.023, 7.63], [-4.389, -10.208, 9.857], [-4.169, -7.241, 9.811], [-4.456, -4.292, 9.818], [-4.309, -1.39, 9.894], [-7.145, -10.079, 9.905], [-1.531, -7.269, 9.776], [-1.317, -4.318, 9.766], [-1.557, -1.45, 9.916], [-4.306, -12.876, 9.766], [-7.277, -13.146, 9.794], [-5.741, -8.655, 9.725], [-5.762, -5.845, 9.7], [-5.795, -2.805, 9.733], [-0.061, -0.017, 9.721], [-2.889, -8.756, 9.73], [-2.872, -5.722, 9.706], [-2.914, -2.906, 9.73], [-2.866, 0.029, 9.709], [-5.836, -11.597, 9.718], [-2.836, -11.548, 9.729], [-5.72, -11.534, 11.756], [-5.776, -8.769, 11.745], [-5.852, -5.704, 11.664], [-5.751, -2.986, 11.769], [-3.034, -11.629, 11.748], [-2.776, -8.602, 11.767], [-2.768, -5.883, 11.686], [-3.001, -2.815, 11.76], [-5.898, -14.503, 11.728], [-8.621, -14.443, 11.734], [-4.302, -10.105, 11.852], [-4.285, -7.222, 11.715], [-4.322, -4.387, 11.746], [-4.394, -1.445, 11.982], [-7.229, -10.159, 11.861], [-7.149, -7.249, 11.744], [-1.466, -4.308, 11.714], [-1.478, -1.448, 11.836], [-4.376, -13.064, 11.701], [-7.251, -12.996, 11.726], [-5.87, -8.195, 14.443], [-8.768, -3.306, 14.453], [-8.747, -12.954, 14.396], [-10.38, -10.681, 14.39], [-7.526, -5.806, 14.411], [-7.501, -15.44, 14.327], [-8.799, -8.36, 14.434], [-5.934, -3.481, 14.452], [-11.689, -13.177, 14.409], [-7.343, -10.641, 14.553], [-10.26, -5.819, 14.574], [-10.24, -15.473, 14.552], [-8.834, -9.928, 16.835], [-5.949, -5.114, 16.822], [-11.736, -14.761, 16.812], [-7.327, -12.311, 16.825], [-10.23, -7.48, 16.829], [-7.336, -2.668, 16.857], [-5.926, -9.865, 16.831], [-8.846, -5.03, 16.832], [-8.819, -14.69, 16.794], [-10.272, -12.306, 16.688], [-7.39, -7.474, 16.726], [-4.499, -2.648, 16.718], [-11.698, -11.54, 19.13], [-8.804, -6.717, 19.13], [-8.804, -16.364, 19.13], [-7.357, -9.129, 19.13], [-10.251, -4.305, 19.13], [-10.251, -13.952, 19.13], [-8.804, -11.54, 19.13], [-5.91, -6.717, 19.13], [-11.698, -16.364, 19.13], [-10.251, -9.129, 19.13], [-7.357, -4.305, 19.13], [-7.357, -13.952, 19.13], [-5.91, -8.325, 21.445], [-8.804, -3.502, 21.445], [-8.804, -13.148, 21.445], [-10.251, -10.736, 21.445], [-7.357, -5.913, 21.445], [-7.357, -15.56, 21.445], [-8.804, -8.325, 21.445], [-5.91, -3.502, 21.445], [-11.698, -13.148, 21.445], [-7.357, -10.736, 21.445], [-10.251, -5.913, 21.445], [-10.251, -15.56, 21.445]]}, "structure_relaxed_by_DFT": {"cell_angstrom": [[-5.788, 0.0, 0.0], [-2.894, -14.47, 0.0], [0.0, 0.0, 26.945]], "elements": ["V", "V", "V", "V", "V", "V", "V", "V", "V", "V", "N", "N", "N", "N", "N", "N", "N", "N", "N", "N", "V", "V", "V", "V", "V", "V", "V", "V", "V", "V", "N", "N", "N", "N", "N", "N", "N", "N", "N", "N", "V", "V", "V", "V", "V", "V", "V", "V", "V", "V", "N", "N", "N", "N", "N", "N", "N", "N", "N", "N", "V", "V", "V", "V", "V", "V", "V", "V", "V", "V", "N", "N", "N", "N", "N", "N", "N", "N", "N", "N", "Pt", "Pt", "Pt", "Pt", "Pt", "Pt", "Pt", "Pt", "Pt", "Sn", "Sn", "Sn", "Pt", "Pt", "Pt", "Pt", "Pt", "Pt", "Pt", "Pt", "Pt", "Sn", "Sn", "Sn", "Pt", "Pt", "Pt", "Pt", "Pt", "Pt", "Pt", "Pt", "Pt", "Sn", "Sn", "Sn", "Pt", "Pt", "Pt", "Pt", "Pt", "Pt", "Pt", "Pt", "Pt", "Sn", "Sn", "Sn"], "positions_angstrom": [[-4.327, -10.131, 5.735], [-4.327, -7.237, 5.735], [-4.327, -4.343, 5.735], [-4.327, -1.449, 5.735], [-7.221, -10.131, 5.735], [-7.221, -7.237, 5.735], [-1.433, -4.343, 5.735], [-1.433, -1.449, 5.735], [-4.327, -13.025, 5.735], [-7.221, -13.025, 5.735], [-5.777, -8.683, 5.5], [-5.777, -5.789, 5.5], [-5.777, -2.895, 5.5], [-5.777, -0.001, 5.5], [-2.883, -8.683, 5.5], [-2.883, -5.789, 5.5], [-2.883, -2.895, 5.5], [-2.883, -0.001, 5.5], [-5.777, -11.577, 5.5], [-2.883, -11.577, 5.5], [-5.788, -11.576, 7.63], [-5.788, -8.682, 7.63], [-5.788, -5.788, 7.63], [-5.788, -2.894, 7.63], [-2.894, -11.576, 7.63], [-2.894, -8.682, 7.63], [-2.894, -5.788, 7.63], [-2.894, -2.894, 7.63], [-2.894, 0.0, 7.63], [0.0, 0.0, 7.63], [-4.341, -10.129, 7.63], [-4.341, -7.235, 7.63], [-4.341, -4.341, 7.63], [-4.341, -1.447, 7.63], [-7.235, -10.129, 7.63], [-1.447, -7.235, 7.63], [-1.447, -4.341, 7.63], [-1.447, -1.447, 7.63], [-4.341, -13.023, 7.63], [-7.235, -13.023, 7.63], [-4.383, -10.244, 9.888], [-4.202, -7.258, 9.77], [-4.452, -4.303, 9.778], [-4.302, -1.393, 9.919], [-7.25, -10.071, 9.919], [-1.537, -7.274, 9.749], [-1.317, -4.312, 9.752], [-1.461, -1.464, 9.917], [-4.35, -12.926, 9.727], [-7.201, -13.096, 9.734], [-5.766, -8.689, 9.716], [-5.772, -5.856, 9.694], [-5.771, -2.798, 9.706], [-0.019, -0.002, 9.705], [-2.921, -8.764, 9.706], [-2.882, -5.716, 9.69], [-2.898, -2.89, 9.722], [-2.839, -0.01, 9.684], [-5.857, -11.564, 9.695], [-2.858, -11.574, 9.713], [-5.682, -11.56, 11.719], [-5.739, -8.764, 11.725], [-5.936, -5.796, 11.669], [-5.78, -2.918, 11.763], [-3.049, -11.566, 11.737], [-2.812, -8.594, 11.752], [-2.735, -5.79, 11.666], [-2.979, -2.78, 11.76], [-5.892, -14.504, 11.68], [-8.612, -14.499, 11.693], [-4.309, -10.063, 11.93], [-4.304, -7.204, 11.7], [-4.343, -4.361, 11.709], [-4.385, -1.438, 12.08], [-7.236, -10.168, 11.929], [-7.194, -7.288, 11.737], [-1.453, -4.259, 11.708], [-1.456, -1.42, 11.937], [-4.353, -13.074, 11.655], [-7.251, -12.999, 11.65], [-5.83, -8.193, 14.389], [-8.737, -3.301, 14.411], [-8.694, -12.934, 14.288], [-10.334, -10.688, 14.349], [-7.505, -5.798, 14.304], [-7.457, -15.464, 14.293], [-8.767, -8.367, 14.399], [-5.904, -3.489, 14.399], [-11.656, -13.176, 14.267], [-7.294, -10.626, 14.374], [-10.242, -5.824, 14.394], [-10.201, -15.48, 14.391], [-8.81, -9.942, 16.732], [-5.928, -5.133, 16.708], [-11.713, -14.759, 16.672], [-7.273, -12.3, 16.709], [-10.181, -7.472, 16.729], [-7.289, -2.662, 16.761], [-5.905, -9.838, 16.722], [-8.812, -5.021, 16.716], [-8.801, -14.649, 16.67], [-10.246, -12.305, 16.604], [-7.36, -7.463, 16.659], [-4.474, -2.643, 16.661], [-11.668, -11.532, 19.015], [-8.774, -6.708, 19.015], [-8.774, -16.355, 19.015], [-7.327, -9.12, 19.015], [-10.221, -4.297, 19.015], [-10.221, -13.943, 19.015], [-8.774, -11.532, 19.015], [-5.88, -6.708, 19.015], [-11.668, -16.355, 19.015], [-10.221, -9.12, 19.015], [-7.327, -4.297, 19.015], [-7.327, -13.943, 19.015], [-5.88, -8.316, 21.33], [-8.774, -3.493, 21.33], [-8.774, -13.14, 21.33], [-10.221, -10.728, 21.33], [-7.327, -5.904, 21.33], [-7.327, -15.551, 21.33], [-8.774, -8.316, 21.33], [-5.88, -3.493, 21.33], [-11.668, -13.14, 21.33], [-7.327, -10.728, 21.33], [-10.221, -5.904, 21.33], [-10.221, -15.551, 21.33]]}, "run_times": ["search of a film's placings with PET-MAD (128 atoms): 119 s on 16 vCPUs (Intel Xeon).", "r²SCAN+rVV10 relaxation of a slab, 5 runs (48 to 128 atoms): 124 to 882 s each on 16 vCPUs (AMD EPYC, Intel Xeon)."]}